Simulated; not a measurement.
{"formula": "EuGeSbO6", "space_group": "P312", "property": "refractive index and optical absorption", "method": {"name": "r²SCAN by independent particles, moved to HSE06's gap, without excitons, local fields, phonons or spin–orbit coupling", "program": "dft", "known_error": "We have no test on magnets, and in our tests on 54 other crystals with direct gaps over 1.2 eV, it missed the refractive index measured below the gap by 3% on average."}, "notes": ["Spin–orbit coupling, which is left out, splits a partly filled f shell, and may change the gap and this spectrum markedly.", "The onsets share the error of HSE06's gap. We have no test on trivalent europium, whose empty 4f level may set the gap, and in our tests on three chalcogenides of divalent europium, whose gaps start from 4f levels, HSE06 was 1 to 1.5 eV narrower than the measured gap.", "The remaining notes are on the crystal's structure and ground state.", "r²SCAN puts Eu's filled 4f levels too high, which narrows the gap of a compound of divalent Eu or closes it, and its volume can be 5% too small. It also binds trivalent Eu too weakly, by about 0.6 eV for each Eu atom beyond its usual error, in our test against measurement.", "Beside the open 4f shell of trivalent Ce, Eu or Yb, the gap in r²SCAN usually opens at the 4f levels, and was 4 to 8 times too narrow in our tests on five oxides.", "r²SCAN can choose the wrong magnetic order, or give one to a crystal that really has none."], "caution": "Some of these results are doubtful; see the notes after them.", "structure": {"cell": {"a": 5.097, "c": 5.025}, "sites": [["Eu", "1a", 0, 0, 0], ["Ge", "1d", "1/3", "2/3", 0.5], ["Sb", "1f", "2/3", "1/3", 0.5], ["O", "6l", 0.0118, 0.3737, 0.7137]], "relaxed_in": "r²SCAN", "starting_structure": "a guess, made by putting other elements into another crystal's structure, and relaxing or resizing it with learned potentials"}, "values": {"refractive_index_at_long_wavelengths": 1.87, "electronic_permittivity": 3.51, "refractive_index_at_589_nm": 1.92, "refractive_index_at_589_nm_by_polarisation": {"across c": 1.92, "along c": 1.93}, "birefringence_at_long_wavelengths": 0.027, "birefringence_at_589_nm": 0.041, "abbe_number": 21, "onset_of_direct_absorption_at_1_per_μm_eV": 3.38, "onset_above_band_gap_eV": 0.06, "onset_of_direct_absorption_at_10_per_μm_eV": 3.43, "direct_absorption_at_589_nm_per_μm": 0, "efficiency_of_an_ideal_solar_cell_0.5_μm_thick_by_direct_absorption_percent": 1.8}, "ground_state": {"method": "r²SCAN", "program": "dft", "energy_above_hull_meV_per_atom": 0, "magnetic_order": "ferromagnetic", "kind_of_order_is_decided_in_this_method": false}, "notes_on_the_results": {"notes": ["Every transition is moved up by 2.72 eV, which makes the least direct gap 3.37 eV, as in HSE06. The band gap in HSE06 is 3.32 eV, and without phonons nothing is absorbed between the two.", "The transition across r²SCAN's least direct gap, at M, is forbidden or nearly so: its Kane energy 2|p|²/m is under 0.01 eV. No transition at that point up to 3.0 eV higher has a mean Kane energy of 1 eV. But absorption is strong just above that gap, so the transition across the least direct gap doesn't describe the edge.", "The polarisations' onsets lie close together: their spread, from where one reaches 1 per μm to where all do, is 0.02 eV.", "Up to 10 eV, the mean ε₂, smoothed by 0.1 eV, has peaks of 1.9 at 3.5 eV, 0.93 at 4.3 eV, 1.1 at 5.2 eV and 3.1 at 9.8 eV.", "The shift exceeds the gap that it corrects, so the strength of the absorption near the edge is uncertain. Where that absorption is strong, the index is uncertain too, even at long wavelengths. In a magnet one shift for all transitions is crude, and those within an ion's own shell, which colour many such crystals, are missing. Its magnetic order, with its orbitals, has less symmetry than the given structure, and so adds to any difference between polarisations. Domains, or warmth, would average that part out. If p, d or f levels of Sb form a band edge, spin–orbit coupling mixes them, which can brighten a weak or forbidden transition, though not one that parity forbids. r²SCAN misplaces the f levels of Eu, so the transitions from or to them are unreliable.", "The order of its spins splits polarisations that the given structure makes alike, so the spread of the onsets is unsure, and the birefringence may owe something to that order.", "The remaining notes are on the crystal's structure and ground state.", "Its Eu has a moment of about 6 μB, which marks it as trivalent, or nearly so. The real trivalent ion has no moment in its ground state, since its orbital moment, which is left out here, cancels its spin. r²SCAN also puts its one empty majority-spin 4f level at or just above the Fermi level, which closes any real gap or makes it far too narrow.", "The magnetic order is undecided, since the lowest states are too close to rank with confidence.", "A distortion to a lower symmetry strains the crystal by up to 0.6% and shifts atoms by up to 0.01 Å, which is averaged out in the structure that is given."]}, "run_times": {"this_property": ["HSE06 single point with band energies (9 atoms, 4×4×4 k-mesh, bands at 6 k-points, spin-polarised): 1.9 min on 16 vCPUs (Intel Xeon).", "r²SCAN single point with independent-particle optics (9 atoms, 360 k-points, 180-point k-mesh for the optics, 82 bands, k·p interpolation between the k-points, spin-polarised): 68 s on 16 vCPUs (Intel Xeon).", "r²SCAN single point with independent-particle optics (9 atoms, 360 k-points, 1 k-point for the optics, 24 empty bands, spin-polarised): 2.1 min on 16 vCPUs (Intel Xeon).", "Together these used 82 vCPU-minutes."]}}